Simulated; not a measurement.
{"material": "amorphous B₄₂Si₃₀C₂₁H₇ at 2.500 g/cm³", "nominal_atomic_percent": {"B": 42.0, "C": 21.0, "H": 7.0, "Si": 30.0}, "how_its_cells_were_made": "Learned potentials (NEPs) cooled 6 melts of about 104 atoms (starting temperature 2700 to 3500 K) at 6 to 120 K/ps, at the stated density. Of several coolings of each, the amorphous one of lowest energy was annealed by the learned potential PET-MAD. The amorphous ones were 3 from NEP89 and 3 from the NEP fitted to PBEsol. VASP, in r²SCAN+rVV10 without spin, then relaxed each glass's atoms at 0 K. Springs hindered gas molecules from forming while it was hot. The density is an input. So fast a quench leaves far more dangling bonds than a real film has, and the composition may really crystallise or unmix.", "cell": "Number 4 of 6. One cell's values scatter about the glass's.", "atoms_in_the_cell": {"B": 43, "C": 22, "H": 7, "Si": 31}, "structure": {"method": "A learned potential's quench, last relaxed in r²SCAN+rVV10 by our DFT code.", "cubic_cell_side_angstrom": 10.219, "positions_angstrom": {"B": [[0.61, 8.13, 5.17], [6.87, 5.48, 2.08], [2.69, 9.44, 1.23], [8.23, 5.76, 3.13], [1.06, 5.22, 1.82], [2.68, 1.76, 5.57], [3.39, 2.03, 1.14], [2.91, 0.74, 2.11], [5.82, 8.05, 1.12], [3.75, 1.96, 2.8], [1.99, 10.06, 9.73], [3.89, 2.37, 4.51], [6.6, 6.51, 3.55], [6.9, 8.4, 3.55], [8.28, 7.37, 3.76], [9.73, 8.34, 3.74], [3.47, 8.91, 5.22], [6.6, 0.22, 1.96], [7.97, 3.85, 8.04], [6.16, 0.9, 6.84], [9.07, 7.9, 8.97], [2.49, 4.66, 3.19], [0.09, 0.68, 5.7], [3.9, 3.57, 3.33], [7.75, 8.06, 0.91], [5.67, 5.92, 4.85], [4.37, 8.86, 0.35], [2.89, 6.91, 9.52], [0.62, 3.4, 1.45], [9.43, 6.99, 2.51], [2.75, 3.48, 6.0], [3.63, 3.56, 0.31], [8.26, 6.35, 1.39], [3.45, 0.45, 0.37], [1.4, 5.55, 5.44], [4.56, 3.15, 1.75], [5.43, 6.4, 1.89], [0.91, 7.55, 0.51], [6.67, 6.54, 0.58], [1.14, 9.21, 7.4], [3.83, 5.66, 5.22], [3.76, 5.7, 7.28], [8.98, 10.11, 4.0]], "C": [[1.36, 9.06, 0.53], [0.59, 6.71, 6.04], [9.39, 4.65, 7.96], [0.9, 4.53, 0.4], [8.2, 8.8, 4.54], [2.14, 8.75, 4.49], [3.89, 4.45, 6.4], [1.33, 1.35, 4.84], [6.88, 8.88, 2.0], [3.9, 8.03, 9.31], [1.1, 3.89, 2.81], [8.57, 8.97, 10.04], [0.16, 9.37, 6.19], [0.76, 6.79, 2.01], [2.51, 5.78, 4.34], [0.14, 7.11, 9.37], [2.61, 5.92, 8.37], [10.02, 9.72, 2.93], [8.36, 7.51, 7.56], [1.3, 4.04, 5.83], [1.55, 0.24, 8.27], [7.1, 9.88, 7.27]], "H": [[8.32, 5.49, 5.64], [8.8, 5.5, 0.6], [2.37, 6.76, 0.4], [6.25, 5.61, 5.9], [3.67, 8.63, 8.42], [8.69, 4.73, 3.52], [5.61, 0.46, 2.82]], "Si": [[2.85, 1.39, 7.55], [3.82, 5.1, 1.71], [8.47, 2.13, 9.11], [0.03, 1.41, 7.65], [9.17, 6.06, 6.71], [2.2, 4.27, 9.3], [0.58, 3.04, 4.4], [5.45, 3.33, 9.81], [7.53, 0.02, 9.09], [1.52, 0.05, 3.55], [6.6, 5.18, 9.15], [5.19, 9.35, 3.78], [1.27, 7.18, 7.76], [5.08, 6.82, 8.44], [8.58, 9.0, 6.4], [4.07, 8.01, 2.25], [7.1, 2.75, 6.36], [5.29, 3.93, 5.26], [9.53, 1.95, 0.96], [5.05, 1.57, 8.37], [9.9, 5.38, 9.57], [5.55, 0.36, 0.21], [2.1, 7.27, 3.32], [0.7, 3.58, 7.53], [8.7, 1.98, 4.77], [6.59, 8.09, 7.43], [9.91, 9.83, 1.03], [7.81, 1.71, 2.53], [4.51, 0.58, 5.58], [6.58, 3.51, 1.78], [4.71, 7.41, 5.99]]}}, "density": {"method": "It's an input.", "g_per_cm3": 2.5}, "pressure": {"method": "The static pressure at that density, in r²SCAN+rVV10 by our DFT code.", "known_error": "It was within 1.5 GPa of VASP's in 19 films. It depends on the quench, and isn't a prediction of a deposited film's stress.", "gpa": -0.8}, "thermal_conductivity": {"method": "Calculated by the harmonic theory of Allen and Feldman, in r²SCAN+rVV10 without spin, by our plane-wave PAW DFT code. That relaxed the cell's atoms again at its volume, to 0.003 eV/Å, and found its force constants by perturbation theory, at 500 eV and the k-point (¼, ¼, ¼). They were interpolated to 4×4×4 wavevectors. The long-ranged forces of the Born charges are left out in this cell, where the filled and empty levels at that k-point, which may be a defect's, lie within 0.5 eV, and the levels there are smeared by 0.05 eV. A mode's diffusivity sums its couplings to the others by the heat flux, and we gave that sum's delta function a Gaussian's standard deviation of 1.7 meV, which is four spacings of the lower half of the modes. The modes have Bose–Einstein statistics, and the structure is frozen at every temperature. Anharmonicity, the long free paths of sound waves, any electrons' heat and a film's interfaces are left out.", "known_error": "It failed its check, and can read far too low. For 17 films of silicon nitride, silicon and carbon at room temperature, it gave a median 0.7 of the measured value, and 0.4 to 1.0 for eight in ten. It told them apart no better than one constant does. Hydrogenated silicon came out at a third of the measured value, and a bulk diamond-like carbon at under a tenth. Three carbon films read 0.8 to 1.5 at room temperature, and 0.4 to 0.9 at 100 K.", "cautions": ["Some of these results are doubtful; see the notes after them."], "at_300_k_w_per_m_k": 0.986, "along_x_y_and_z_at_300_k_w_per_m_k": [0.92, 1.03, 1.0], "by_temperature_w_per_m_k": {"100 K": 0.416, "150 K": 0.638, "200 K": 0.797, "250 K": 0.908, "300 K": 0.986, "400 K": 1.08, "500 K": 1.14, "600 K": 1.17}, "notes_on_the_results": {"cautions": ["In this cell, halving or doubling the Gaussian changes the value at 100 K by 17%."]}}, "run_times": ["r²SCAN+rVV10 relaxation, perturbation theory and Allen–Feldman sums in our DFT code (103 atoms): 399 s on 16 vCPUs (AMD EPYC)."]}